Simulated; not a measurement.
{"formula": "Gd3GaO6", "space_group": "Cmc2_1", "property": "Raman spectrum", "method": {"name": "harmonic modes at Γ, from force constants by displacements in r²SCAN, and Born charges and Raman tensors by perturbation theory in PBEsol, with Placzek's formula for a powder's areas at 532 nm and 300 K, off resonance", "program": "The DFT code, with our own scripts for the modes, their symmetries and their areas", "known_error": "In our tests on 11 magnets with a gap, ten of them with a U, half of 62 measured Raman lines were met within 1.2%, and nine in ten within 3.8%."}, "notes": ["Strongest means of largest area. Widths aren't calculated, and a narrow line may stand taller.", "At third order the DFT code takes a magnet only in a GGA without a U, whose gap is usually far too narrow, and the response may then be several times too large. So the lines' areas, the permittivity and any longitudinal frequency are unsettled, and nothing that rests on them counts as a value.", "Polar modes are given at their transverse frequencies, with only the Raman area that is scattered within about 15 cm⁻¹ of those. Their longitudinal and oblique waves scatter at other frequencies, and are left out of the lines, the total and the shares.", "Scattering by magnons is left out.", "The remaining notes are on the crystal's structure and ground state.", "The gap in r²SCAN is typically 20 to 30% too narrow, by our tests.", "r²SCAN can choose the wrong magnetic order, or give one to a crystal that really has none."], "caution": "Some of these results are doubtful; see the notes after them.", "values": {"lines_allowed_by_symmetry": 57, "strongest_line_cm-1": null, "strongest_line_percent_of_area": null, "strongest_line_efficiency_1e-9_per_cm_per_sr": null, "total_efficiency_1e-9_per_cm_per_sr": null, "lines": [{"frequency_cm-1": 71, "symmetry": "A2", "area_percent_of_strongest": null, "kinetic_energy_and_motion": "Gd 82%"}, {"frequency_cm-1": 97, "symmetry": "B1", "area_percent_of_strongest": null, "kinetic_energy_and_motion": "Gd 95%"}, {"frequency_cm-1": 106, "symmetry": "B1", "area_percent_of_strongest": null, "kinetic_energy_and_motion": "Gd 92%"}, {"frequency_cm-1": 111, "symmetry": "B2", "area_percent_of_strongest": null, "kinetic_energy_and_motion": "Gd 95%"}, {"frequency_cm-1": 111, "symmetry": "A1", "area_percent_of_strongest": null, "kinetic_energy_and_motion": "Gd 92%"}, {"frequency_cm-1": 114, "symmetry": "A2", "area_percent_of_strongest": null, "kinetic_energy_and_motion": "Gd 96%"}, {"frequency_cm-1": 123, "symmetry": "A1", "area_percent_of_strongest": null, "kinetic_energy_and_motion": "Gd 56%, Ga 37%"}, {"frequency_cm-1": 126, "symmetry": "A1", "area_percent_of_strongest": null, "kinetic_energy_and_motion": "Gd 98%"}, {"frequency_cm-1": 131, "symmetry": "B2", "area_percent_of_strongest": null, "kinetic_energy_and_motion": "Gd 94%"}, {"frequency_cm-1": 131, "symmetry": "A2", "area_percent_of_strongest": null, "kinetic_energy_and_motion": "Gd 90%"}, {"frequency_cm-1": 139, "symmetry": "A2", "area_percent_of_strongest": null, "kinetic_energy_and_motion": "Gd 75%, Ga 17%"}, {"frequency_cm-1": 156, "symmetry": "B1", "area_percent_of_strongest": null, "kinetic_energy_and_motion": "Ga 42%, Gd 37%, O 21%; shifts GaO₄ groups"}, {"frequency_cm-1": 157, "symmetry": "B2", "area_percent_of_strongest": null, "kinetic_energy_and_motion": "Gd 52%, Ga 35%"}, {"frequency_cm-1": 169, "symmetry": "A1", "area_percent_of_strongest": null, "kinetic_energy_and_motion": "O 56%, Ga 26%, Gd 18%; shifts GaO₄ groups"}, {"frequency_cm-1": 169, "symmetry": "A2", "area_percent_of_strongest": null, "kinetic_energy_and_motion": "Gd 41%, Ga 38%, O 21%"}, {"frequency_cm-1": 178, "symmetry": "B2", "area_percent_of_strongest": null, "kinetic_energy_and_motion": "Gd 59%, Ga 27%"}, {"frequency_cm-1": 182, "symmetry": "B2", "area_percent_of_strongest": null, "kinetic_energy_and_motion": "Gd 61%, Ga 32%"}, {"frequency_cm-1": 191, "symmetry": "A1", "area_percent_of_strongest": null, "kinetic_energy_and_motion": "Gd 52%, Ga 30%, O 18%"}, {"frequency_cm-1": 212, "symmetry": "B1", "area_percent_of_strongest": null, "kinetic_energy_and_motion": "Gd 81%"}, {"frequency_cm-1": 220, "symmetry": "A1", "area_percent_of_strongest": null, "kinetic_energy_and_motion": "Gd 76%, O 16%"}, {"frequency_cm-1": 231, "symmetry": "A2", "area_percent_of_strongest": null, "kinetic_energy_and_motion": "O 93%; turns GaO₄ groups"}, {"frequency_cm-1": 236, "symmetry": "B2", "area_percent_of_strongest": null, "kinetic_energy_and_motion": "Gd 51%, Ga 30%, O 19%"}, {"frequency_cm-1": 236, "symmetry": "B1", "area_percent_of_strongest": null, "kinetic_energy_and_motion": "O 95%; turns GaO₄ groups"}, {"frequency_cm-1": 238, "symmetry": "A1", "area_percent_of_strongest": null, "kinetic_energy_and_motion": "O 58%, Ga 25%, Gd 17%; stretches Gd–O"}, {"frequency_cm-1": 281, "symmetry": "A2", "area_percent_of_strongest": null, "kinetic_energy_and_motion": "O 91%; turns GaO₄ groups"}, {"frequency_cm-1": 293, "symmetry": "A1", "area_percent_of_strongest": null, "kinetic_energy_and_motion": "O 89%; stretches Gd–O"}, {"frequency_cm-1": 299, "symmetry": "B1", "area_percent_of_strongest": null, "kinetic_energy_and_motion": "O 84%; stretches Gd–O"}, {"frequency_cm-1": 305, "symmetry": "B2", "area_percent_of_strongest": null, "kinetic_energy_and_motion": "O 82%; bends GaO₄ groups"}, {"frequency_cm-1": 321, "symmetry": "B1", "area_percent_of_strongest": null, "kinetic_energy_and_motion": "O 92%; stretches Gd–O"}, {"frequency_cm-1": 332, "symmetry": "B2", "area_percent_of_strongest": null, "kinetic_energy_and_motion": "O 97%; turns GaO₄ groups"}, {"frequency_cm-1": 337, "symmetry": "B2", "area_percent_of_strongest": null, "kinetic_energy_and_motion": "O 96%; bends GaO₄ groups"}, {"frequency_cm-1": 338, "symmetry": "A1", "area_percent_of_strongest": null, "kinetic_energy_and_motion": "O 87%; stretches Gd–O"}, {"frequency_cm-1": 339, "symmetry": "B1", "area_percent_of_strongest": null, "kinetic_energy_and_motion": "O 98%; stretches Gd–O"}, {"frequency_cm-1": 339, "symmetry": "A2", "area_percent_of_strongest": null, "kinetic_energy_and_motion": "O 96%; bends GaO₄ groups"}, {"frequency_cm-1": 343, "symmetry": "A1", "area_percent_of_strongest": null, "kinetic_energy_and_motion": "O 97%; bends GaO₄ groups"}, {"frequency_cm-1": 344, "symmetry": "B1", "area_percent_of_strongest": null, "kinetic_energy_and_motion": "O 98%; turns GaO₄ groups"}, {"frequency_cm-1": 355, "symmetry": "A2", "area_percent_of_strongest": null, "kinetic_energy_and_motion": "O 98%; stretches Gd–O"}, {"frequency_cm-1": 370, "symmetry": "A2", "area_percent_of_strongest": null, "kinetic_energy_and_motion": "O 93%; stretches Gd–O"}, {"frequency_cm-1": 387, "symmetry": "A1", "area_percent_of_strongest": null, "kinetic_energy_and_motion": "O 83%, Ga 16%; bends GaO₄ groups"}, {"frequency_cm-1": 394, "symmetry": "A1", "area_percent_of_strongest": null, "kinetic_energy_and_motion": "O 97%; stretches Gd–O"}, {"frequency_cm-1": 402, "symmetry": "B1", "area_percent_of_strongest": null, "kinetic_energy_and_motion": "O 98%; stretches Gd–O"}, {"frequency_cm-1": 412, "symmetry": "A2", "area_percent_of_strongest": null, "kinetic_energy_and_motion": "O 98%; stretches Gd–O"}, {"frequency_cm-1": 413, "symmetry": "B2", "area_percent_of_strongest": null, "kinetic_energy_and_motion": "O 92%; stretches Gd–O"}, {"frequency_cm-1": 429, "symmetry": "B2", "area_percent_of_strongest": null, "kinetic_energy_and_motion": "O 92%; stretches Gd–O"}, {"frequency_cm-1": 479, "symmetry": "B1", "area_percent_of_strongest": null, "kinetic_energy_and_motion": "O 90%; stretches Gd–O"}, {"frequency_cm-1": 510, "symmetry": "B2", "area_percent_of_strongest": null, "kinetic_energy_and_motion": "O 96%; stretches Gd–O"}, {"frequency_cm-1": 543, "symmetry": "A1", "area_percent_of_strongest": null, "kinetic_energy_and_motion": "O 95%; stretches Gd–O"}, {"frequency_cm-1": 543, "symmetry": "A2", "area_percent_of_strongest": null, "kinetic_energy_and_motion": "O 95%; stretches Gd–O"}, {"frequency_cm-1": 560, "symmetry": "B2", "area_percent_of_strongest": null, "kinetic_energy_and_motion": "O 89%; stretches Ga–O antisymmetrically"}, {"frequency_cm-1": 566, "symmetry": "A1", "area_percent_of_strongest": null, "kinetic_energy_and_motion": "O 87%; stretches Ga–O antisymmetrically"}, {"frequency_cm-1": 567, "symmetry": "B2", "area_percent_of_strongest": null, "kinetic_energy_and_motion": "O 92%; stretches Gd–O"}, {"frequency_cm-1": 579, "symmetry": "B1", "area_percent_of_strongest": null, "kinetic_energy_and_motion": "O 94%; stretches Ga–O antisymmetrically"}, {"frequency_cm-1": 596, "symmetry": "A2", "area_percent_of_strongest": null, "kinetic_energy_and_motion": "O 91%"}, {"frequency_cm-1": 610, "symmetry": "A1", "area_percent_of_strongest": null, "kinetic_energy_and_motion": "O 87%; stretches Ga–O antisymmetrically"}, {"frequency_cm-1": 629, "symmetry": "B2", "area_percent_of_strongest": null, "kinetic_energy_and_motion": "O 96%; stretches Ga–O"}, {"frequency_cm-1": 639, "symmetry": "A1", "area_percent_of_strongest": null, "kinetic_energy_and_motion": "O 98%; stretches Ga–O symmetrically"}, {"frequency_cm-1": 663, "symmetry": "B2", "area_percent_of_strongest": null, "kinetic_energy_and_motion": "O 95%; stretches Ga–O"}], "optical_modes_by_where_symmetry_allows_them": {"Raman": "13A2", "Raman and infrared": "16A1 + 12B1 + 16B2"}, "mean_electronic_permittivity_in_PBEsol": null}, "structure": {"cell": {"a": 8.985, "b": 11.263, "c": 5.477}, "sites": [["Gd", "4a", 0, 0.1032, 0], ["Gd", "8b", 0.193, 0.3944, 0.0452], ["Ga", "4a", 0, 0.3074, 0.5777], ["O", "4a", 0, 0.2845, 0.2456], ["O", "4a", 0, 0.4595, 0.7143], ["O", "8b", 0.1562, 0.2375, 0.7508], ["O", "8b", 0.16, 0.0152, 0.2741]], "relaxed_in": "r²SCAN", "starting_structure": "a measured one from the Crystallography Open Database"}, "ground_state": {"method": "r²SCAN", "program": "dft", "energy_above_hull_meV_per_atom": 0, "magnetic_order": "antiferromagnetic", "kind_of_order_is_decided_in_this_method": false}, "notes_on_the_results": {"notes": ["By the unsettled areas, the line of largest area, at 639 cm⁻¹ and of symmetry A1, has an efficiency of 59.6 × 10⁻⁹ per cm and steradian, and 11% of the area of all the transverse lines. Together, they have 538 in the same unit.", "The line at 402 cm⁻¹ is 98% as strong as the strongest, so a small error could make them change places.", "A separate calculation of its harmonic spectrum, by frozen waves, found no imaginary mode at its own wavevectors.", "The remaining notes are on the crystal's structure and ground state.", "The magnetic order is undecided, since the lowest states are too close to rank with confidence."]}, "run_times": {"this_property": ["r²SCAN finite-difference Γ-point phonons with their ground state (20 atoms, 48 k-points, spin-polarised): 26 min on 16 vCPUs (AMD EPYC).", "PBEsol single point, 2 runs (20 atoms, 48 k-points, spin-polarised): 34 s each on 4 vCPUs (AMD EPYC).", "PBEsol single point (20 atoms, 175 k-points, spin-polarised): 68 s on 16 vCPUs (Intel Xeon).", "PBEsol DFPT Raman tensors and χ⁽²⁾ with their ground state (20 atoms, 3×3×3 k-mesh, 96-point k-mesh for the field's response in a reduced basis, spin-polarised): 33 min on 16 vCPUs (AMD EPYC).", "PBEsol DFPT permittivity and Born charges with their ground state (20 atoms, 48 k-points, 96-point k-mesh for the field's response in a reduced basis, spin-polarised): 3.5 min on 16 vCPUs (AMD EPYC).", "PBEsol single point with band energies, 2 runs (20 atoms, 175 k-points, spin-polarised): 30 s (bands at 10 k-points) and 48 s (bands at 78 k-points) on 16 vCPUs (AMD EPYC).", "Together these used 17 vCPU-hours."]}}